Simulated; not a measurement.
{"series": "Al (in place of Mo) paired with another guest in Mo", "what_changes": "the other guest", "about": "These values are gathered from the members' own records, and the series may have further members that aren't given here. A pair of members is compared in the methods that have both. The methods disagree on it if two put it in opposite orders, each by more than any stated margin, and it's otherwise too close to tell if one is within that margin. Signs are counted likewise. A percentage is null where the mean size is within the margin. Agreement between methods doesn't show that they're right.", "quantities": [{"quantity": "the greatest binding energy among the forms calculated, positive where the two attract, in eV", "methods_and_checks": ["Plane-wave PAW DFT in VASP 6.6.1, at 0 K and with no zero-point energy, in one periodic supercell of the ideal crystal. The learned potential PET-MAD proposed starts, and r²SCAN relaxed them. PBEsol and RPBE are single points on those structures, scaled to each one's own volume, and might themselves prefer others. All three share r²SCAN's corrections for a denser k-mesh and for elastic images. Against five measured pairs of substitutional metals in Cu and Ag, r²SCAN's mean error is 0.03 eV (29%), and it missed our mark on their differences, so close members may be out of order. It binds six measured pairs with interstitial guests in Nb and Ta 8 to 80% too weakly, which met our mark for two interstitials, and missed it for an interstitial with a substitutional guest. Compounds haven't been checked. In three tests in Al and Cu, a larger cell moved r²SCAN's values by 0.001 to 0.08 eV (2 to 60%)."], "members": [{"member": "Al (in place of Mo)", "note": "r²SCAN's are 5.23 Å apart. Its own record lists doubts.", "r²SCAN": 0.028, "PBEsol": 0.031, "RPBE": 0.023}, {"member": "B (between the sites)", "note": "r²SCAN's are 4.77 Å apart. Its own record lists doubts.", "r²SCAN": 0.364, "PBEsol": 0.342, "RPBE": 0.324}, {"member": "C (between the sites)", "note": "r²SCAN's are 1.90 Å apart. Its own record lists doubts.", "r²SCAN": 0.456, "PBEsol": 0.405, "RPBE": 0.347}, {"member": "Cl (in place of Mo)", "note": "r²SCAN's are 4.15 Å apart. Its own record lists doubts.", "r²SCAN": 0.027, "PBEsol": 0.036, "RPBE": 0.015}, {"member": "F (off-centre in a vacancy of Mo)", "note": "r²SCAN's are 2.45 Å apart. Its own record lists doubts.", "r²SCAN": 0.236, "PBEsol": 0.294, "RPBE": 0.255}, {"member": "H (between the sites)", "note": "r²SCAN's are 2.83 Å apart.", "r²SCAN": 0.103, "PBEsol": 0.102, "RPBE": 0.095}, {"member": "N (between the sites)", "note": "r²SCAN's are 1.83 Å apart. Its own record lists doubts.", "r²SCAN": 0.723, "PBEsol": 0.641, "RPBE": 0.589}, {"member": "O (between the sites)", "note": "r²SCAN's are 1.77 Å apart. Its own record lists doubts.", "r²SCAN": 1.092, "PBEsol": 1.015, "RPBE": 0.963}, {"member": "P (in place of Mo)", "note": "r²SCAN's are 5.22 Å apart. Its own record lists doubts.", "r²SCAN": 0.027, "PBEsol": 0.031, "RPBE": 0.023}, {"member": "S (in place of Mo)", "note": "r²SCAN's are 5.11 Å apart. Its own record lists doubts.", "r²SCAN": 0.032, "PBEsol": 0.032, "RPBE": 0.025}, {"member": "Ti (in place of Mo)", "note": "r²SCAN's are 5.23 Å apart.", "r²SCAN": -0.019, "PBEsol": -0.008, "RPBE": -0.011}], "agreement": {"margin": 0.02, "all methods": {"on_each_member's_sign": {"agree": 9, "disagree": 0, "too_close_to_tell": 2}, "on_each_pair's_order": {"agree": 49, "disagree": 0, "too_close_to_tell": 6}}, "PBEsol against r²SCAN": {"on_each_member's_sign": {"agree": 10, "disagree": 0, "too_close_to_tell": 1}, "on_each_pair's_order": {"agree": 49, "disagree": 0, "too_close_to_tell": 6}, "mean_difference": -0.0135, "mean_absolute_difference_as_percent_of_the_mean_size": 10.2, "mean_absolute_difference_in_changes_between_members_as_percent_of_their_mean_size": 12.3}, "RPBE against r²SCAN": {"on_each_member's_sign": {"agree": 9, "disagree": 0, "too_close_to_tell": 2}, "on_each_pair's_order": {"agree": 49, "disagree": 0, "too_close_to_tell": 6}, "mean_difference": -0.0383, "mean_absolute_difference_as_percent_of_the_mean_size": 15.3, "mean_absolute_difference_in_changes_between_members_as_percent_of_their_mean_size": 16.2}}}, {"quantity": "the binding energy of the closest form calculated (r²SCAN's lowest of any within 0.15 Å of the least distance), positive where the two attract, in eV", "methods_and_checks": ["Plane-wave PAW DFT in VASP 6.6.1, at 0 K and with no zero-point energy, in one periodic supercell of the ideal crystal. The learned potential PET-MAD proposed starts, and r²SCAN relaxed them. PBEsol and RPBE are single points on those structures, scaled to each one's own volume, and might themselves prefer others. All three share r²SCAN's corrections for a denser k-mesh and for elastic images. Against five measured pairs of substitutional metals in Cu and Ag, r²SCAN's mean error is 0.03 eV (29%), and it missed our mark on their differences, so close members may be out of order. It binds six measured pairs with interstitial guests in Nb and Ta 8 to 80% too weakly, which met our mark for two interstitials, and missed it for an interstitial with a substitutional guest. Compounds haven't been checked. In three tests in Al and Cu, a larger cell moved r²SCAN's values by 0.001 to 0.08 eV (2 to 60%)."], "members": [{"member": "Al (in place of Mo)", "note": "r²SCAN's are 2.76 Å apart. Its own record lists doubts.", "r²SCAN": -0.33, "PBEsol": -0.329, "RPBE": -0.325}, {"member": "B (between the sites)", "note": "r²SCAN's are 1.96 Å apart. Its own record lists doubts.", "r²SCAN": 0.354, "PBEsol": 0.329, "RPBE": 0.275}, {"member": "C (between the sites)", "note": "r²SCAN's are 1.90 Å apart. Its own record lists doubts.", "r²SCAN": 0.456, "PBEsol": 0.405, "RPBE": 0.347}, {"member": "Cl (in place of Mo)", "note": "r²SCAN's are 2.85 Å apart. Its own record lists doubts.", "r²SCAN": -0.045, "PBEsol": -0.015, "RPBE": -0.029}, {"member": "F (off-centre in a vacancy of Mo)", "note": "r²SCAN's are 1.99 Å apart. Its own record lists doubts.", "r²SCAN": 0.155, "PBEsol": 0.222, "RPBE": 0.208}, {"member": "H (between the sites)", "note": "r²SCAN's are 1.81 Å apart.", "r²SCAN": 0.037, "PBEsol": 0.039, "RPBE": 0.024}, {"member": "N (between the sites)", "note": "r²SCAN's are 1.83 Å apart. Its own record lists doubts.", "r²SCAN": 0.723, "PBEsol": 0.641, "RPBE": 0.589}, {"member": "O (between the sites)", "note": "r²SCAN's are 1.77 Å apart. Its own record lists doubts.", "r²SCAN": 1.092, "PBEsol": 1.015, "RPBE": 0.963}, {"member": "P (in place of Mo)", "note": "r²SCAN's are 2.90 Å apart. Its own record lists doubts.", "r²SCAN": -0.423, "PBEsol": -0.398, "RPBE": -0.376}, {"member": "S (in place of Mo)", "note": "r²SCAN's are 3.07 Å apart. Its own record lists doubts.", "r²SCAN": -0.126, "PBEsol": -0.099, "RPBE": -0.115}, {"member": "Ti (in place of Mo)", "note": "r²SCAN's are 2.77 Å apart.", "r²SCAN": -0.227, "PBEsol": -0.214, "RPBE": -0.21}], "agreement": {"margin": 0.02, "all methods": {"on_each_member's_sign": {"agree": 10, "disagree": 0, "too_close_to_tell": 1}, "on_each_pair's_order": {"agree": 55, "disagree": 0}}, "PBEsol against r²SCAN": {"on_each_member's_sign": {"agree": 10, "disagree": 0, "too_close_to_tell": 1}, "on_each_pair's_order": {"agree": 55, "disagree": 0}, "mean_difference": -0.00636, "mean_absolute_difference_as_percent_of_the_mean_size": 10.1, "mean_absolute_difference_in_changes_between_members_as_percent_of_their_mean_size": 10.1}, "RPBE against r²SCAN": {"on_each_member's_sign": {"agree": 11, "disagree": 0}, "on_each_pair's_order": {"agree": 55, "disagree": 0}, "mean_difference": -0.0286, "mean_absolute_difference_as_percent_of_the_mean_size": 15.4, "mean_absolute_difference_in_changes_between_members_as_percent_of_their_mean_size": 14.9}}}]}